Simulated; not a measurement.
{"formula": "Ni5GaB2", "space_group": "Immm", "property": "Bader charges", "method": {"name": "r²SCAN, with Bader's analysis of the density", "program": "our DFT code", "known_error": "In our tests on over 100 crystals, our DFT code's and VASP's mean charges of an element differed by 0.01 e in the median, and by about 0.3 e at most, in perchlorates, where our DFT code's match a calculation with all the electrons."}, "notes": ["Sites are numbered by element in the order of the structure's list, and are given only where an element's atoms differ by 0.05 e or more.", "A Bader charge is not an oxidation state: in a salt it's usually smaller, and in an alloy it also counts how the atoms share the space.", "Our own script averages the atoms' charges, and gives any maximum of the density on a bond between two like atoms of a non-metal or metalloid to those atoms.", "Electrons between the atoms, as in an electride, count as an atom's unless the density has a maximum there."], "structure": {"cell": {"a": 3.081, "b": 5.038, "c": 10.3}, "sites": [["Ni", "2a", 0, 0, 0], ["Ni", "8l", 0, 0.2545, 0.3474], ["Ga", "2d", 0.5, 0, 0.5], ["B", "4i", 0, 0, 0.1972]], "relaxed_in": "r²SCAN", "starting_structure": "a calculated one from the Alexandria database"}, "values": {"mean_charges_e": {"Ni": 0.01, "Ga": 0.36, "B": -0.2}, "charges_of_unlike_sites_e": {"Ni1": -0.05, "Ni2": 0.02}, "mean_basin_volumes_Å3": {"Ni": 10.6, "Ga": 12.6, "B": 7.2}}, "ground_state": {"method": "r²SCAN", "program": "our DFT code", "energy_above_hull_meV_per_atom": 57, "magnetic_order": "none"}, "run_times": {"this_property": ["Our DFT code, r²SCAN single point with Bader charges (8 atoms, 1,080 k-points): 39 s on 4 vCPUs (AMD EPYC)."]}}